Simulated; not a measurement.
{"formula": "Co2Al5", "space_group": "P6_3/mmc", "property": "sound speeds, the Debye temperature, and rough estimates of the thermal conductivity", "method": {"name": "Christoffel's equation for sound, starting from the crystal as relaxed in BLYP", "program": "dft", "run_in": "BLYP", "by_quantity": ["Debye temperature, longitudinal speed of sound, transverse speed of sound: BLYP, from the elastic constants"], "in_general": "The elastic constants, from strained cells in the ground state's own method, give the speeds and the Debye temperature. Cahill's model gives the conductivity of a glass, and Slack's formula a rough one for the crystal, with no scattering calculated and the anharmonicity guessed from Poisson's ratio. In our test on 51 measured crystals, with r²SCAN's elastic constants, Slack's was typically off by a factor of 2.6, either way. The ground state's own program gives the stresses. Our own scripts fit the elastic constants to them, and apply the published formulas."}, "values": {"longitudinal_sound_speed_of_a_polycrystal_in_km/s": 6.99, "shear_sound_speed_of_a_polycrystal_in_km/s": 4.1, "Debye_mean_of_the_sound_speeds_in_km/s": 4.54, "highest_sound_speed_in_any_direction_in_km/s": 7.48, "lowest_sound_speed_in_any_direction_in_km/s": 3.82, "acoustic_impedance_of_a_polycrystal_in_MRayl": 29.3, "Debye_temperature_from_the_elastic_constants_in_K": 557, "least_lattice_thermal_conductivity_at_300_K_by_Cahill's_model_in_W/(m_K)": 1.18, "lattice_thermal_conductivity_at_300_K_by_Slack's_formula_in_W/(m_K)": null}, "structure": {"cell": {"a": 7.764, "c": 7.657}, "sites": [["Co", "2c", "1/3", "2/3", 0.25], ["Co", "6h", 0.869, 0.738, 0.25], ["Al", "2a", 0, 0, 0], ["Al", "6h", 0.5305, 0.061, 0.25], ["Al", "12k", 0.1937, 0.3874, 0.0605]], "relaxed_in": "BLYP", "starting_structure": "a measured one from the Crystallography Open Database"}, "notes_on_the_results": {"notes": ["Sound, from the elastic constants by the DFT code's BLYP: in a polycrystal 6.99 km/s lengthwise and 4.10 in shear, from a bulk modulus of 111 GPa, a shear modulus of 70.7 GPa and a density of 4.20 g/cm³. Its acoustic impedance is 29.3 MRayl.", "The three waves' speeds in km/s are 6.89, 4.15 and 3.82 along a; 7.48, 4.15 and 4.15 along c. Over all directions they range from 3.82 to 7.48.", "Debye temperature: 557 K, from a mean speed of 4.54 km/s, which is over the single crystal's directions and weights the slowest waves most.", "Cahill's model gives 1.18 W/(m K) at 300 K for the conductivity that its lattice would have as a glass, which is roughly the least that it could have.", "In BLYP it is a metal, whose electrons carry and scatter heat, so Slack's estimate is left out."]}, "run_times": {"this_calculation": ["BLYP relaxation in a fixed cell for the elastic constants, 4 runs (28 atoms, 9×9×9 k-mesh): from 29 s (4 steps) to 3.2 min (5 steps) on 16 vCPUs (AMD EPYC), summing to 6.8 min."]}}